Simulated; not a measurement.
{"formula": "C19H14O2", "space_group": "P-1", "property": "Bader charges", "method": {"name": "r²SCAN+rVV10, with Bader's analysis of the density", "program": "our DFT code", "known_error": "In our tests on over 100 crystals, our DFT code's and VASP's mean charges of an element differed by 0.01 e in the median, and by about 0.3 e at most, in perchlorates, where our DFT code's match a calculation with all the electrons."}, "notes": ["Sites are numbered by element in the order of the structure's list, and are given only where an element's atoms differ by 0.05 e or more.", "A Bader charge is not an oxidation state: in a salt it's usually smaller, and in an alloy it also counts how the atoms share the space.", "Our own script averages the atoms' charges, and gives any maximum of the density on a bond between two like atoms of a non-metal or metalloid to those atoms.", "The remaining notes are on the crystal's structure and ground state.", "In a crystal of molecules, the gap in r²SCAN+rVV10 was typically 35 to 45% narrower than by G₀W₀ in our tests."], "values": {"mean_charges_e": {"C": 0.05, "H": 0.1, "O": -1.16}, "charges_of_unlike_sites_e": {"C1": -0.03, "C2": -0.01, "C3": -0.05, "C4": -0.04, "C5": -0.03, "C6": -0.04, "C7": 0.44, "C8": -0.05, "C9": -0.03, "C10": -0.05, "C11": -0.05, "C12": -0.04, "C13": -0.06, "C14": -0.02, "C15": 0.45, "C16": -0.01, "C17": -0.04, "C18": 0.57, "C19": -0.03, "H1": 0.05, "H2": 0.08, "H3": 0.07, "H4": 0.06, "H5": 0.07, "H6": 0.08, "H7": 0.06, "H8": 0.06, "H9": 0.06, "H10": 0.07, "H11": 0.07, "H12": 0.07, "H13": 0.58, "H14": 0.05, "O1": -1.2, "O2": -1.13}, "mean_basin_volumes_Å3": {"C": 10.6, "H": 6.2, "O": 14.7}}, "structure": {"cell": {"a": 8.564, "b": 8.692, "c": 10.087, "alpha": 82.07, "beta": 72.11, "gamma": 66.39}, "sites": [["C", "2i", 0.023, 0.2528, 0.2929], ["C", "2i", 0.0551, 0.3825, 0.3303], ["C", "2i", 0.0683, 0.1446, 0.7804], ["C", "2i", 0.1093, 0.1462, 0.6361], ["C", "2i", 0.1612, 0.1229, 0.2109], ["C", "2i", 0.1769, 0.0176, 0.85], ["C", "2i", 0.2268, 0.3807, 0.2867], ["C", "2i", 0.2605, 0.0206, 0.5606], ["C", "2i", 0.291, 0.3978, 0.8361], ["C", "2i", 0.2979, 0.5428, 0.872], ["C", "2i", 0.3269, 0.8906, 0.7749], ["C", "2i", 0.3299, 0.1256, 0.1655], ["C", "2i", 0.3683, 0.8932, 0.6297], ["C", "2i", 0.3659, 0.2545, 0.2021], ["C", "2i", 0.4063, 0.5309, 0.2774], ["C", "2i", 0.4121, 0.6758, 0.3165], ["C", "2i", 0.4358, 0.2896, 0.7394], ["C", "2i", 0.4475, 0.7478, 0.8475], ["C", "2i", 0.4483, 0.5822, 0.8148], ["H", "2i", 0.0509, 0.7589, 0.1606], ["H", "2i", 0.0503, 0.5151, 0.6063], ["H", "2i", 0.024, 0.2441, 0.5825], ["H", "2i", 0.1098, 0.7477, 0.6721], ["H", "2i", 0.138, 0.0193, 0.1839], ["H", "2i", 0.1455, 0.0168, 0.9623], ["H", "2i", 0.1731, 0.3695, 0.8814], ["H", "2i", 0.1846, 0.6303, 0.9441], ["H", "2i", 0.2933, 0.0232, 0.4478], ["H", "2i", 0.2957, 0.7601, 0.3886], ["H", "2i", 0.4377, 0.0246, 0.1023], ["H", "2i", 0.43, 0.1771, 0.7098], ["H", "2i", 0.4599, 0.6982, 0.0391], ["H", "2i", 0.4857, 0.7953, 0.5703], ["O", "2i", 0.2496, 0.5086, 0.3345], ["O", "2i", 0.3757, 0.779, 0.9934]], "relaxed_in": "r²SCAN+rVV10", "starting_structure": "a measured one from the Crystallography Open Database"}, "ground_state": {"method": "r²SCAN+rVV10", "program": "our DFT code", "energy_above_hull_meV_per_atom": 195, "magnetic_order": "none"}, "notes_on_the_results": {"notes": ["The basins leave out 3% of the cell, where the density is under 0.001 electrons per bohr³.", "The remaining notes are on the crystal's structure and ground state.", "Its volume ends 7% smaller than in the measured structure from which it began. The calculation leaves out thermal and zero-point expansion."]}, "run_times": {"this_property": ["Our DFT code, r²SCAN+rVV10 single point with Bader charges (70 atoms, 75 k-points): 58 s on 16 vCPUs (Intel Xeon)."]}}